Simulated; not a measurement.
{"formula": "Na3PdO4", "space_group": "P2/c", "property": "orbital make-up of the electronic states", "method": {"name": "r²SCAN, with Löwdin's projections of the states", "program": "our DFT code", "known_error": "In our tests on 61 crystals, our DFT code and VASP agreed within 0.05 eV on a centre and 1 point on a share nine times in ten, but another choice of orbitals often changes a share by 10 to 60% of itself, and typically moves a centre by 0.1 eV, or by 0.3 for an early metal's d and 0.7 for a metal's p."}, "notes": ["Our DFT code projects the states on free atoms' orbitals, made orthogonal by Löwdin's method, and our own script averages over energy, so counts and shares are approximate.", "A shell's centre is the mean energy of the middle 80% of its filled states, over all its element's atoms, and its marks are the means around their 10% and 90% points. Its count includes its share of the bonds, so a formally empty shell has one too.", "What a shell has below the lowest energy that is counted, as in the 2s bands of N, O and F, is left out, so its count can be short.", "Energies are from the Fermi level, and states are counted down to −12 eV. A shell may have gaps between its marks, so its centre is a mean and needn't be a level. Weight in a distant band can pull a mark far out, and the centre too.", "Densities of states are of both spins, and are converged to about 5%, except beside narrow peaks and in dips. Those at the Fermi level are averaged over about 0.1 eV, so beside a steep edge they take in its tail.", "The rest of the states lies in shells that aren't named, such as most elements' outer s, or in no orbital, as between the atoms. Most metals' empty p shells aren't projected on, so their neighbours' counts and shares take in part of that weight.", "The remaining notes are on the crystal's structure and ground state.", "Without a U, r²SCAN can turn an insulating oxide or halide with moments into a metal.", "r²SCAN can give a metal moments that are too large, or that the real one lacks, and can choose the wrong order."], "values": {"filled_shells": {"Pd 4d": {"electrons_per_atom": 7.7, "centre_eV": -4.2, "lower_mark_eV": -5.8, "upper_mark_eV": -0.7}, "O 2p": {"electrons_per_atom": 5.0, "centre_eV": -2.14, "lower_mark_eV": -5.1, "upper_mark_eV": -0.5}}, "states_at_the_fermi_level_per_eV_per_atom": 0.53, "mean_states_per_eV_per_atom_in_ranges_from_the_fermi_level": {"−1.5 to 0 eV": 0.84, "−0.3 to 0 eV": 0.45, "0 to 0.3 eV": 0.41, "0 to 1.5 eV": 0.083}, "shares_at_the_fermi_level_percent": {"O 2p": 72, "Pd 4d": 24, "the rest": 4}, "states_at_the_fermi_level_per_eV_per_atom_of_its_element": {"Pd 4d": 1.01, "O 2p": 0.76}}, "structure": {"cell": {"a": 5.657, "b": 6.414, "c": 5.389, "beta": 109.57}, "sites": [["Na", "2e", 0, 0.119, 0.25], ["Na", "2e", 0, 0.6194, 0.25], ["Na", "2f", 0.5, 0.3817, 0.25], ["Pd", "2f", 0.5, 0.8772, 0.25], ["O", "4g", 0.2758, 0.3343, 0.5343], ["O", "4g", 0.2993, 0.1044, 0.9974]], "relaxed_in": "r²SCAN", "starting_structure": "a calculated one from the Alexandria database"}, "ground_state": {"method": "r²SCAN", "program": "our DFT code", "energy_above_hull_meV_per_atom": 73, "magnetic_order": "ferromagnetic"}, "notes_on_the_results": {"notes": ["Within 1.5 eV of the Fermi level the density of states, per eV and atom and averaged over about 0.1 eV, is highest (1.22) at −1.10 eV. It stays above half of that from −2.12 to −0.33 eV, which reaches beyond those 1.5 eV. Unaveraged, it is under 0.002, as in a gap or a very light band, from about +0.37 to +1.67 eV."]}, "run_times": {"this_property": ["Our DFT code, r²SCAN single point with density of states (16 atoms, 294 k-points, 1,690-point k-mesh for the density of states, spin-polarised): 2.2 min on 16 vCPUs (Intel Xeon)."]}}